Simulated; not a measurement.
{"what": "the O 1s, Ti 2p and N 1s XPS lines at a defect", "defect": "O in place of N", "place": "4.4 Å inside the electrode from interface 1", "stack": "monoclinic HfO₂(010) between TiN(001) electrodes with 7.5 more O per nm²", "series": ["XPS lines: O in place of N, in a stack of monoclinic HfO₂(010) between TiN(001) electrodes with 7.5 more O per nm², by its depth"], "model": "The clean cell has 304 atoms and an area of 107 Å², with sides of 10.6 and 10.7 Å. It repeats the electrode and the oxide with no vacuum, so it's a shorted capacitor with two interfaces, whose outer planes of metal are 21.9 Å apart. The electrode is 5 atomic planes of rock-salt TiN(001). It's strained by +2.5% and −3.0% in the plane, to fit the oxide, which has r²SCAN's lattice. The oxide has 8 O atoms beyond its formula for each interface. From interface 1 to 2, its planes of 8 cations have 16, 16, 16, 16, 16, 16, 16 and 16 O atoms before, between and after them. The learned potential PET-MAD annealed its faces from 2200 K, with springs that kept the electrode whole and the layers from mixing. r²SCAN took the lowest of 3 such stacks, tried 14 local disturbances on it (none of the last round lowered it by over 0.06 eV), and relaxed its atoms and period. It is one model, and a real interface has many structures.", "method": "XPS binding energies by ΔSCF in VASP 6.6.1, with plane waves to 420 eV and PAW potentials, in the meta-GGA r²SCAN, the meta-GGA LAK and the GGA PBEsol, each self-consistent. A binding energy is the total energy with one core electron taken from one atom, less the ground state's, with the atoms held. The valence electrons relax about the hole. The hole is spherical and has no spin, and the other core electrons are frozen, so there are no multiplets, spin–orbit splittings, satellites or widths. The structures were relaxed beforehand in our DFT code's r²SCAN. The runs have the one k-point (¼, ¼, 0), 0.2 eV of Gaussian smearing and no spin. The electron goes to the Fermi level, so the cell stays neutral. The hole's periodic images are removed by this study's own model of a Gaussian charge between grounded plates, with the oxide's calculated optical permittivity. The metal's electrons screen the hole, partly on its own atom, whose gain is counted in the bands within about 1 eV of the Fermi level. Holes are made only in the metal and within about 5.5 Å of it, since in so small a cell a further one and its images can pull the oxide's conduction band down to the Fermi level. The defect has the lowest form that a search found near its site, from starts that were built by rule or proposed by learned potentials. It's named as it was built, and its bonds show what it became. Only a few of the added and near atoms have a hole. Most near ones were picked for a bond to an added atom or for the largest change of their potential in our DFT code, so they aren't typical. The Fermi level sets its charge. Its own images are removed by that model too, with the static permittivity and a charge that is fitted to the far atoms' levels. The PAW files are Hf_sv_GW, N, O and Ti_sv. Where mixing didn't settle, a run went on by direct minimisation, and any error from FEXCP is that first try's.", "known_errors": "Against measurements, this study's HSE06 values (r²SCAN's at metals) were off on average by 0.32 eV (28.4%) in 55 shifts of atoms at interfaces or defects (with the right sign in 50 of the 51 of 0.3 eV or more), 0.33 eV (12.1%) in 16 shifts between layers (with the right sign in 16 of the 16 of 0.3 eV or more) and 0.42 eV (42% of a typical shift of 1 eV) in 38 lines counted from another element's or from a metal's Fermi level. Our marks are 25% with nine right signs in ten for each of the first two groups, and 0.5 eV for the third. By those, the first misses. Without GeO₂'s values, whose miss led us to change Ge's PAW file, the first group was 0.29 eV (26.6%) off, and the first misses. 49 more measured values have no calculated one. A measured peak's assignment to a bonding is itself often inferred, and some were measured on another shell, as Ga's and Ge's 3d. Of the shifts in the first two groups, O's 12 were 0.50 eV (32.1%) off. As a test of the frozen core, HSE06's shifts between gas molecules were set against all-electron ΔSCF in PySCF: O 1s was, on average over 15 shifts, 0.02 eV (1%) off; Ti 2p was, in one shift, 0.29 eV (7%) too large; N 1s was, on average over 5 shifts, 0.07 eV (2%) off. The oxide's binding energies include this model's interface dipole, and are probably too high: against 18 measurements, such stacks' barriers for electrons in our DFT code's HSE06 were 0.8 eV off on average (25%) with oxidised interfaces and 1.3 eV (42%) with stoichiometric ones, mostly too low. In r²SCAN, in two stacks on Ru, a 4 × 4 mesh of k-points lowered the metal's line by 0.12 to 0.13 eV, which can be most of a metal atom's shift, and six of the oxide's by up to 0.06 eV (6% of a shift of 1 eV). In four stacks, twice the area moved eight of the oxide's lines by −0.07 to +0.12 eV. It raised most those whose hole draws part of an electron into the oxide, as happens where the barrier is low. ", "conventions": "A shift is positive where the binding energy is higher, and counts from a layer's mean line in the clean stack: O 1s from that of the monoclinic HfO₂(010) and Ti 2p and N 1s from that of the electrode. A mean line is that of the layer's regular inner atoms, with their mean initial state and the mean screening of up to three of them. In the oxide they are those 3 to 5.5 Å from the metal, which screens them more than it would a thick film, and so unevenly that this zero is uncertain by a few tenths of an eV. A shift's initial-state part is that of the core's Kohn–Sham level in the ground state, and its final-state part is the rest, which comes from how the hole is screened. Each binding energy is calculated as a difference from the same line in a gas, and put on an absolute scale by the measured O 1s at 539.9 eV in H₂O (as given in Huang, J. Chem. Theory Comput., 20, 7990, 2024), Ti 2p₃/₂ at 465.4 eV in TiCl₄ (as given in Kahk, Faraday Discuss., 236, 364, 2022) and N 1s at 405.56 eV in NH₃ (as given in Huang, J. Chem. Theory Comput., 20, 7990, 2024). A shift uses no measured value. Bader charges are our DFT code's, in r²SCAN, without the hole. Atoms keep their numbers in the clean stack. A depth counts from the plane that divides two layers, which an interface's own atoms can lie on either side of. Added atoms follow the last. A change is an atom's binding energy with the defect, less its own in the clean stack. Places in Å count from the defect's centre, with z across the layers.", "mean_lines_of_the_clean_stack": [{"line": "Ti 2p", "layer": "electrode", "inner_atoms": 12, "of_which_a_hole_counts_in_the_mean": 1, "shift_eV": "the zero", "Ti 2p₃/₂ binding energy from the Fermi level, eV": {"r²SCAN": 455.15, "LAK": 455.02, "PBEsol": 455.58}, "standard_deviation_of_their_initial_state_shifts_in_PBEsol_eV": 0.04}, {"line": "N 1s", "layer": "electrode", "inner_atoms": 12, "of_which_a_hole_counts_in_the_mean": 1, "shift_eV": "the zero", "N 1s binding energy from the Fermi level, eV": {"r²SCAN": 397.06, "LAK": 397.0, "PBEsol": 397.29}, "standard_deviation_of_their_initial_state_shifts_in_PBEsol_eV": 0.08}, {"line": "O 1s", "layer": "monoclinic HfO₂(010)", "inner_atoms": 32, "of_which_a_hole_counts_in_the_mean": 3, "shift_eV": "the zero", "O 1s binding energy from the Fermi level, eV": {"r²SCAN": 530.64, "LAK": 530.63, "PBEsol": 530.7}, "standard_deviation_of_their_initial_state_shifts_in_PBEsol_eV": 0.21, "part of the line that is screening by the other layers, in the continuum model, eV": -0.27}], "the_same_atoms_in_the_clean_stack": [{"atom": "Ti63", "place": "4.4 Å into the electrode from the electrode's outer plane at interface 2", "bonds_angstrom": {"N52": 2.062, "N31": 2.078, "N58": 2.103, "N51": 2.115, "N59": 2.115, "N79": 2.189}, "bader_charge": 1.9, "Ti 2p shift, eV": {"r²SCAN": 0.11, "LAK": 0.12, "PBEsol": 0.08}, "parts_of_PBEsol's_shift_eV": {"initial_state": 0.08, "final_state": 0.0}, "Ti 2p₃/₂ binding energy from the Fermi level, eV": {"r²SCAN": 455.26, "LAK": 455.15, "PBEsol": 455.65}}, {"atom": "N51", "place": "4.4 Å into the electrode from the electrode's outer plane at interface 2", "bonds_angstrom": {"Ti55": 2.07, "Ti62": 2.075, "Ti63": 2.115, "Ti72": 2.137, "Ti36": 2.2, "Ti84": 2.249}, "bader_charge": -1.81, "N 1s shift, eV": {"r²SCAN": -0.01, "LAK": -0.02, "PBEsol": -0.01}, "parts_of_PBEsol's_shift_eV": {"initial_state": -0.01, "final_state": 0.0}, "N 1s binding energy from the Fermi level, eV": {"r²SCAN": 397.05, "LAK": 396.98, "PBEsol": 397.28}}], "with_the_defect": [{"place": "4.4 Å into the electrode from the electrode's outer plane at interface 1", "new_bonds_angstrom": {"Ti37–O305": 2.48, "Ti55–O305": 2.21, "Ti56–O305": 2.15, "Ti63–O305": 2.15, "Ti64–O305": 2.22, "Ti85–O305": 2.38}, "atoms_with_a_hole": [{"atom": "O305", "which": "added", "place": "4.4 Å into the electrode from the electrode's outer plane at interface 1", "bonds_angstrom": {"Ti56": 2.146, "Ti63": 2.152, "Ti55": 2.208, "Ti64": 2.216, "Ti85": 2.384, "Ti37": 2.484}, "bader_charge": -1.42, "O 1s shift, eV": {"r²SCAN": 0.2, "LAK": 0.22, "PBEsol": 0.21}, "parts_of_PBEsol's_shift_eV": {"initial_state": 1.19, "final_state": -0.98}, "O 1s binding energy from the Fermi level, eV": {"r²SCAN": 530.84, "LAK": 530.85, "PBEsol": 530.9}}, {"atom": "Ti63", "which": "bonded to the added O", "place": "4.4 Å into the electrode from the electrode's outer plane at interface 2", "bonds_angstrom": {"N58": 2.016, "N31": 2.065, "N59": 2.088, "N51": 2.133, "O305": 2.152, "N79": 2.165}, "bader_charge": 1.92, "Ti 2p shift, eV": {"r²SCAN": 0.17, "LAK": 0.18, "PBEsol": 0.14}, "parts_of_PBEsol's_shift_eV": {"initial_state": 0.19, "final_state": -0.05}, "Ti 2p₃/₂ binding energy from the Fermi level, eV": {"r²SCAN": 455.32, "LAK": 455.2, "PBEsol": 455.72}, "change_eV": {"r²SCAN": 0.06, "LAK": 0.06, "PBEsol": 0.06}, "parts_of_PBEsol's_change_eV": {"initial_state": 0.12, "final_state": -0.06}}, {"atom": "N51", "which": "2.9 Å from the defect's centre", "place": "4.4 Å into the electrode from the electrode's outer plane at interface 2", "bonds_angstrom": {"Ti55": 2.088, "Ti62": 2.119, "Ti63": 2.133, "Ti72": 2.181, "Ti36": 2.188, "Ti84": 2.24}, "bader_charge": -1.8, "N 1s shift, eV": {"r²SCAN": -0.13, "LAK": -0.13, "PBEsol": -0.12}, "parts_of_PBEsol's_shift_eV": {"initial_state": -0.11, "final_state": -0.01}, "N 1s binding energy from the Fermi level, eV": {"r²SCAN": 396.93, "LAK": 396.87, "PBEsol": 397.17}, "change_eV": {"r²SCAN": -0.12, "LAK": -0.12, "PBEsol": -0.11}, "parts_of_PBEsol's_change_eV": {"initial_state": -0.1, "final_state": -0.01}}], "near_atoms_angstrom": {"O305": [0.0, 0.0, 0.0], "Ti56": [-2.1, 0.45, 0.01], "Ti63": [2.1, -0.45, -0.04], "Ti55": [0.33, 2.18, -0.02], "Ti64": [-0.29, -2.2, -0.02], "Ti85": [0.04, -0.03, 2.38], "Ti37": [-0.01, 0.02, -2.48], "N53": [-2.34, -1.67, -0.03], "N51": [2.35, 1.67, -0.04], "N73": [0.32, 2.07, 2.04], "N31": [2.01, -0.4, -2.1], "N26": [-2.01, 0.39, -2.1], "N80": [-0.3, -2.09, 2.05], "N79": [2.03, -0.44, 2.12], "N25": [0.31, 2.07, -2.12], "N74": [-2.03, 0.41, 2.16], "N32": [-0.31, -2.05, -2.19]}, "PBEsol's initial-state changes of the near atoms' lines, with no hole, eV": {"Ti56 2p": 0.08, "Ti63 2p": 0.12, "Ti55 2p": 0.05, "Ti64 2p": 0.03, "Ti85 2p": -0.03, "Ti37 2p": -0.03, "N53 1s": -0.1, "N51 1s": -0.1, "N73 1s": 0.01, "N31 1s": 0.03, "N26 1s": 0.02, "N80 1s": 0.03, "N79 1s": 0.02, "N25 1s": 0.01, "N74 1s": 0.01, "N32 1s": 0.03}}], "agreement_of_the_functionals_on_the_changes": {"margin": 0.1, "all methods": {"on_each_atom's_sign": {"agree": 1, "disagree": 0, "too_close_to_tell": 1}, "on_each_pair's_order": {"agree": 1, "disagree": 0}}, "LAK against r²SCAN": {"on_each_atom's_sign": {"agree": 1, "disagree": 0, "too_close_to_tell": 1}, "on_each_pair's_order": {"agree": 1, "disagree": 0}, "mean_difference": 0.0, "mean_absolute_difference_as_percent_of_the_mean_size": null, "mean_absolute_difference_in_changes_between_atoms_as_percent_of_their_mean_size": 0.0}, "PBEsol against r²SCAN": {"on_each_atom's_sign": {"agree": 1, "disagree": 0, "too_close_to_tell": 1}, "on_each_pair's_order": {"agree": 1, "disagree": 0}, "mean_difference": 0.005, "mean_absolute_difference_as_percent_of_the_mean_size": null, "mean_absolute_difference_in_changes_between_atoms_as_percent_of_their_mean_size": 5.6}}, "median minutes for one hole on 32 CPUs, with each functional starting from the last one's orbitals": {"PBEsol": 13.1, "r²SCAN": 11.7, "LAK": 12.8}, "run_times": ["single points of the ground state in VASP, in PBEsol, then r²SCAN, then LAK, 2 runs (304 atoms): 3,131 to 3,505 s each on 32 vCPUs (AMD EPYC).", "single points with a core hole in VASP, in PBEsol, then r²SCAN, then LAK, 10 runs (304 atoms): 1,310 to 4,269 s each on 32 vCPUs (AMD EPYC, Intel Xeon)."]}